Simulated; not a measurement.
{"formula": "PtSi", "space_group": "P6_3/mmc", "property": "plasma frequency and Fermi velocity", "method": {"name": "r²SCAN", "program": "The DFT code and BoltzTraP2 26.3.1", "known_error": "In our tests on 28 metals, its plasma frequencies missed the measured ones by 13% in the median and were mostly too high, most of all in the magnets Fe and FeSn, at 1.7 and 2.6 times the measured."}, "notes": ["BoltzTraP2 interpolated the bands from 252 irreducible k-points. The sums over the Fermi surface are at 300 K, without spin–orbit coupling. The plasma frequency is Drude's, unscreened. All electrons are taken to have one mean free path λ, which isn't calculated. Correlations that make electrons heavier are left out."], "structure": {"cell": {"a": 3.716, "c": 5.292}, "sites": [["Pt", "2a", 0, 0, 0], ["Si", "2c", "1/3", "2/3", 0.25]], "relaxed_in": "r²SCAN", "starting_structure": "a calculated one from the Alexandria database"}, "values": {"plasma_frequency_eV": 7.55, "rms_fermi_velocity_1e5_m_per_s": 10.6, "resistivity_times_mean_free_path_1e-16_ohm_m2": 9.32, "lowest_plasma_frequency_eV": 6.24, "highest_plasma_frequency_eV": 8.13, "resistivity_times_mean_free_path_along_best_axis_1e-16_ohm_m2": 8.07, "resistivity_times_mean_free_path_along_worst_axis_1e-16_ohm_m2": 13.5}, "measured": ["Measured on PtSi (Pnma): plasma energy 3.69 eV (film, IR ellipsometry)."], "ground_state": {"method": "r²SCAN", "program": "dft", "energy_above_hull_meV_per_atom": 97, "magnetic_order": "none"}, "notes_on_the_results": {"notes": ["The plasma frequency is 8.13 eV in the ab plane and 6.24 along c, with a root mean square of 7.55. On their own k-mesh, these sums have 0.31 states per eV and atom at the Fermi level.", "The resistivity times λ is 8.07 × 10⁻¹⁶ Ω m² in the ab plane and 13.5 along c, with a harmonic mean of 9.32.", "The remaining notes are on the crystal's structure and ground state.", "The crystal lies 97 meV per atom above another structure of this formula, a measured one (COD 2106969) in space group Pnma."]}, "run_times": {"this_property": ["r²SCAN single point with band energies, 3 runs (4 atoms, 968 k-points): from 8 s (bands at 100 k-points) to 13 s (bands at 320 k-points) on 4 vCPUs (AMD EPYC), summing to 29 s.", "BoltzTraP2, band interpolation and Boltzmann transport, 2 runs (4 atoms, 4 bands): 13 s (252 irreducible k-points) and 14 s (100 irreducible k-points) on 4 vCPUs (AMD EPYC).", "Together these used 3.7 vCPU-minutes."]}}